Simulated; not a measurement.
{"formula": "PdInTaO6", "space_group": "P4_2nm", "property": "spin–orbit splittings at the band edges", "method": {"name": "r²SCAN with spin–orbit coupling", "program": "dft", "known_error": "In our tests on 11 semiconductors with no atom heavier than tellurium, r²SCAN's split-off energies were typically 5% under the measured ones (in Carrier and Wei, arXiv:cond-mat/0403409), while its gaps are usually too narrow, and its spin splittings have had only one test against measurement (Sakano et al., arXiv:1205.3005)."}, "notes": ["The bands, and so the gap, were made self-consistent with spin–orbit coupling, with no atom moved.", "The remaining notes are on the crystal's structure and ground state.", "The gap of an oxide of Zn, Cd, In or tetravalent Sn in r²SCAN is often half the real one."], "caution": "Some of these results are doubtful; see the notes after them.", "structure": {"cell": {"a": 4.725, "c": 9.458}, "sites": [["Pd", "2a", 0, 0, 0], ["In", "2a", 0, 0, 0.3325], ["Ta", "2a", 0, 0, 0.6628], ["O", "4c", 0.182, 0.182, 0.8305], ["O", "4c", 0.2001, 0.2001, 0.1575], ["O", "4c", 0.2031, 0.2031, 0.5123]], "relaxed_in": "r²SCAN", "starting_structure": "a calculated one from the Alexandria database"}, "values": {"r²SCAN_gap_without_the_coupling_eV": 1.2, "r²SCAN_gap_with_the_coupling_eV": 1.21, "valence_top_at": "A", "conduction_bottom_at": "Γ", "valence_spin_splitting_meV": 0, "valence_spin_splitting_coefficient_α_eV_Å": 0.06, "conduction_spin_splitting_meV": 0, "conduction_spin_splitting_coefficient_α_eV_Å": 0.06}, "ground_state": {"method": "r²SCAN", "program": "dft", "energy_above_hull_meV_per_atom": 87, "magnetic_order": "none"}, "notes_on_the_results": {"notes": ["r²SCAN's gap with the coupling, 1.21 eV, is well under HSE06's with spin–orbit coupling, 2.48, which can make the spin splittings many times too large.", "Without the coupling, neither edge is a threefold level that lies clear of the other bands, so no split-off energy is given.", "Spins at the valence edge: the band's two branches lie within 1 meV of each other. Near A they part by 2αk, with a linear coefficient α of 0.06 eV Å across [0 0 1] and next to nothing along it. The spins circle round the point at right angles to k, in Rashba's pattern. Their component along any one axis makes up at most 50% of their squared length, with each direction of k weighted by its splitting squared. Rashba's pattern makes up 100% of the spins' squared length, with the same weights.", "Spins at the conduction edge: the band's two branches lie within 1 meV of each other. Near Γ they part by 2αk, with a linear coefficient α of 0.06 eV Å across [0 0 1] and next to nothing along it. The spins circle round the point at right angles to k, in Rashba's pattern. Their component along any one axis makes up at most 50% of their squared length, with each direction of k weighted by its splitting squared. Rashba's pattern makes up 100% of the spins' squared length, with the same weights."]}, "run_times": {"this_property": ["r²SCAN+SOC single point with band energies (18 atoms, 75 k-points, with a search for the band edges over many further k-points): 36 s on 16 vCPUs (AMD EPYC)."]}}